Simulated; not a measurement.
{"material": "amorphous SiO₂/largely crystalline HfO₂ with an oxide layer of 50% Rb and 50% Sr, at 10.9×10¹⁴ cations/cm²", "family": "thinner and thicker dipole layers between amorphous silica and largely crystalline hafnia", "design": {"dopant": "Rb", "codopant": "Sr", "share": 50, "cations": 12}, "added_cations_1e14_per_cm2": {"Rb": 5.44, "Sr": 5.44}, "method": "Learned potentials made this structure. NEP89 quenched the two films, and PET-MAD relaxed them, and then, with every mass set to 25 u, melted the middle of the stack at 5000 K, held it at 3200 K for 4.5 ps, cooled it to 1400 K in 9 ps and then to 100 K, and relaxed it. r²SCAN at 500 eV (PAW, Γ point, dipole correction) then relaxed it for up to 12 steps, towards 0.12 eV/Å. Atoms tagged 0 stayed where the potentials put them, and those tagged 2 moved as one body. The undoped stacks' and crystalline oxides' values were calculated beforehand in the DFT code, with the same PAW files. A threshold shift is the vacuum step of a blank, which is the same stack with a layer of HfO₂, less this stack's. The blank's layer has as many cations as this one. What HSE06 adds to the blank is taken from a blank with eight. No cell was tested for whether bonds still join the silica to the hafnia.", "check_against_measurements": "At this dose the method failed its check. With La, Al and Y, mean shifts from the blank were 0.37 V off, where predicting no shift gives 0.29, though the three came out in the measured order. From the stack with no layer, which wasn't the check's zero, they were 0.20 V off. The measured values were interpolated or scaled from other doses, and the other elements and quantities are unchecked at this one. No measured shift was compared for Rb. Measured with Sr alone, in other stacks: the most negative of five caps of unknown dose (Kirsch et al., Applied Physics Letters, 2008), whose shifts were 0.25 to 0.6 V in size (Sivasubramani et al., VLSI Symposium 2007).", "limits": "There is no silicon channel, gate metal or fixed charge, and the layer was put at the interface by hand. The potentials have no explicit long-range electrostatics. PET-MAD's energies favour large dipoles more than r²SCAN's do, so it probably exaggerates differences between layers. The slab's free faces can set its gap. The melt's height is fixed by an assumed volume for each oxide, which the added thickness mostly repeats.", "note": "This is one small glass. Its step scatters from glass to glass by 0.6 to 1.2 V, depending on the layer, so only the mean of many is a prediction. A state's shares are as the DFT code divides it among the atoms, and another division would give other shares.", "zero_of_the_shifts": "The blank only adds HfO₂ to HfO₂, which should shift nothing, yet its vacuum step lies 0.41 ± 0.05 V from that of the stack with no layer, for an unknown cause. So the zero of these shifts is unsure by about that much, and those from the blank were mostly more negative than the measured ones.", "threshold_shift_of_all_cells_V": {"mean": -2.36, "standard_error": 0.113, "cells": 120, "mean_from_the_stack_with_no_layer": -1.944}, "r2SCAN": {"vacuum_step_hafnia_less_silica_eV": 0.315, "slab_gap_eV": 3.75, "highest_filled_state_shares": {"O": 0.95, "Si": 0.0, "Hf": 0.05, "Rb": 0.0, "Sr": 0.0}, "lowest_empty_state_shares": {"O": 0.62, "Si": 0.23, "Hf": 0.02, "Rb": 0.09, "Sr": 0.05}, "threshold_shift_V": -2.07, "largest_force_left_eV_per_angstrom": 0.112, "dopants": {"Rb": {"effective_coordination_number": 5.99, "oxygen_bond_angstrom": 2.923, "share_of_its_oxygens_on_Si": 0.87, "share_of_its_oxygens_on_Hf": 0.19}, "Sr": {"effective_coordination_number": 5.27, "oxygen_bond_angstrom": 2.506, "share_of_its_oxygens_on_Si": 0.58, "share_of_its_oxygens_on_Hf": 0.54}}, "Si_O_Si_bridges": 40, "oxygens_on_one_Si": 16, "O_O_bonds": 0}, "structure_from_the_learned_potentials": {"cell_angstrom": [10.5, 10.5, 30.0], "elements": "O O O O O O O O O Si O O Si Si O Si Si Si O O O O O O O Si O O O O O Si O O O O O O O O O O Si Si Si O Si O O O Si O O O Si Si O O Si Si Si O Si O Si Si O O Si O Si Si O Hf O O Hf Hf Hf O O Hf Hf O O O O Hf O O O O Hf Hf Hf Hf Hf O O O O Hf Hf O O O Hf O Hf O O O Hf Hf O O Hf O O Hf O Hf O O O Hf Hf O O O O O O Hf O O O O O O O O O O Rb O O Rb O Sr Sr O Sr Rb Sr Sr Rb O Rb Rb Sr O O O O", "tags": "011011101101010001010010001001110010000111001101111111010001000001001111211122121221111211221111112221122222122211212222221212211111221222121111111111111111111111111", "positions_angstrom": [[2.528, 2.356, 7.58], [5.471, 8.906, 10.285], [9.135, 8.888, 11.659], [9.384, 2.866, 5.307], [4.441, 1.95, 14.787], [8.45, 3.857, 12.08], [9.372, 4.701, 15.58], [5.701, 1.542, 7.965], [3.739, 1.93, 9.811], [1.361, 8.024, 9.678], [9.777, 0.232, 5.577], [0.416, 4.833, 11.983], [1.121, 2.605, 8.354], [8.65, 10.46, 11.688], [4.651, 5.591, 5.038], [5.046, 5.304, 8.192], [5.757, 1.38, 6.353], [8.976, 7.62, 10.661], [10.267, 6.33, 7.393], [7.022, 10.374, 11.876], [6.161, 8.542, 7.695], [0.676, 4.146, 8.198], [1.821, 2.01, 14.425], [8.3, 8.687, 6.026], [2.06, 7.514, 8.178], [2.782, 2.344, 5.962], [4.41, 0.154, 11.902], [6.246, 7.569, 5.252], [6.214, 5.723, 7.16], [10.31, 7.464, 9.769], [1.082, 9.661, 9.594], [9.414, 4.897, 11.382], [2.756, 3.814, 5.274], [6.211, 10.37, 5.878], [5.863, 2.112, 10.771], [10.495, 1.789, 7.513], [9.468, 9.701, 8.031], [2.093, 6.323, 5.868], [4.251, 1.66, 5.739], [7.635, 7.611, 9.71], [0.824, 1.639, 9.63], [2.166, 7.544, 10.954], [6.706, 8.83, 6.198], [8.045, 3.649, 5.894], [5.625, 9.509, 11.805], [6.576, 6.323, 17.57], [3.29, 5.213, 5.856], [3.144, 4.366, 14.153], [9.118, 0.469, 10.2], [5.135, 6.566, 9.234], [4.347, 1.657, 11.331], [5.373, 3.984, 9.06], [6.292, 8.76, 16.635], [8.791, 6.408, 11.706], [1.117, 7.121, 6.907], [5.494, 7.538, 17.398], [1.428, 1.684, 5.313], [7.371, 4.934, 5.066], [9.78, 4.975, 8.159], [10.358, 0.189, 9.194], [6.162, 5.963, 5.555], [6.855, 2.518, 5.917], [9.676, 9.382, 6.461], [8.59, 4.231, 7.334], [10.389, 1.69, 5.881], [6.125, 7.924, 9.193], [3.717, 4.89, 7.386], [0.492, 8.458, 6.216], [3.226, 2.741, 14.055], [9.316, 4.939, 9.699], [5.24, 2.38, 9.26], [9.068, 3.484, 16.624], [3.555, 9.11, 24.962], [3.555, 4.176, 19.872], [1.777, 0.196, 19.294], [5.059, 5.496, 19.365], [1.806, 2.71, 24.532], [1.806, 7.959, 24.53], [0.062, 4.232, 19.632], [7.058, 6.669, 24.899], [3.534, 2.759, 21.267], [3.555, 5.295, 23.432], [5.306, 7.958, 24.531], [8.963, 8.153, 19.006], [3.524, 0.225, 21.268], [5.46, 3.095, 19.556], [7.041, 5.514, 21.148], [0.06, 0.045, 23.431], [0.029, 5.544, 21.297], [1.801, 5.376, 19.396], [0.054, 3.86, 24.956], [5.305, 9.425, 23.143], [1.832, 1.568, 20.812], [5.201, 1.524, 20.803], [5.342, 6.95, 20.785], [0.07, 9.374, 19.313], [7.009, 4.503, 19.195], [7.027, 8.045, 20.861], [0.057, 6.671, 24.898], [3.557, 1.42, 24.905], [1.807, 4.174, 23.14], [3.514, 9.527, 19.464], [2.169, 8.268, 16.832], [8.808, 9.429, 23.139], [1.808, 1.447, 22.95], [8.809, 6.7, 22.944], [8.806, 2.708, 24.525], [0.057, 9.112, 24.956], [8.96, 1.496, 20.803], [7.053, 3.858, 24.952], [5.303, 1.446, 22.944], [7.057, 1.419, 24.896], [8.779, 6.969, 20.735], [1.813, 6.886, 20.794], [5.306, 6.697, 22.947], [5.089, 8.137, 18.913], [5.304, 2.708, 24.526], [8.805, 4.177, 23.137], [8.812, 1.449, 22.943], [0.056, 5.294, 23.43], [1.809, 6.696, 22.947], [7.056, 0.042, 23.43], [0.12, 0.228, 21.306], [3.556, 3.861, 24.958], [8.936, 5.561, 19.202], [7.055, 5.294, 23.43], [3.556, 0.043, 23.436], [0.168, 2.752, 20.963], [4.061, 7.182, 16.688], [3.216, 9.835, 17.197], [3.488, 5.53, 21.366], [1.931, 8.067, 18.999], [1.809, 9.423, 23.138], [8.807, 7.961, 24.527], [4.996, 0.366, 19.216], [3.556, 6.669, 24.902], [0.056, 1.419, 24.902], [5.304, 4.175, 23.136], [0.112, 8.042, 20.913], [7.057, 9.11, 24.956], [7.067, 0.667, 21.179], [0.352, 9.175, 17.223], [9.254, 2.059, 15.866], [9.247, 0.439, 19.106], [8.903, 9.95, 15.339], [1.982, 8.174, 14.877], [5.424, 8.538, 13.029], [2.574, 4.733, 10.382], [9.319, 0.743, 12.884], [1.186, 1.473, 17.12], [8.826, 6.662, 17.028], [8.303, 3.184, 20.036], [7.094, 9.705, 18.958], [6.943, 2.303, 13.643], [4.589, 9.804, 15.125], [10.202, 3.01, 13.706], [4.836, 4.377, 16.395], [3.575, 8.064, 20.96], [6.126, 5.769, 12.131], [1.541, 10.193, 12.551], [1.942, 6.363, 13.301], [2.089, 2.863, 19.148], [7.624, 3.774, 17.372], [3.572, 2.596, 12.354], [10.268, 3.504, 17.774]]}, "structure_after_r2SCAN": {"cell_angstrom": [10.5, 10.5, 30.0], "elements": "O O O O O O O O O Si O O Si Si O Si Si Si O O O O O O O Si O O O O O Si O O O O O O O O O O Si Si Si O Si O O O Si O O O Si Si O O Si Si Si O Si O Si Si O O Si O Si Si O Hf O O Hf Hf Hf O O Hf Hf O O O O Hf O O O O Hf Hf Hf Hf Hf O O O O Hf Hf O O O Hf O Hf O O O Hf Hf O O Hf O O Hf O Hf O O O Hf Hf O O O O O O Hf O O O O O O O O O O Rb O O Rb O Sr Sr O Sr Rb Sr Sr Rb O Rb Rb Sr O O O O", "tags": "011011101101010001010010001001110010000111001101111111010001000001001111211122121221111211221111112221122222122211212222221212211111221222121111111111111111111111111", "positions_angstrom": [[2.528, 2.356, 7.58], [5.488, 8.922, 10.253], [9.104, 8.937, 11.536], [9.384, 2.866, 5.307], [4.504, 2.136, 14.542], [8.438, 3.896, 12.02], [9.289, 4.918, 15.158], [5.701, 1.542, 7.965], [3.719, 1.817, 9.733], [1.353, 8.049, 9.649], [9.777, 0.232, 5.577], [0.423, 4.781, 11.772], [1.121, 2.605, 8.354], [8.651, 10.511, 11.571], [4.651, 5.591, 5.038], [5.046, 5.304, 8.192], [5.757, 1.38, 6.353], [8.969, 7.628, 10.596], [10.267, 6.33, 7.393], [7.031, 10.473, 11.748], [6.161, 8.542, 7.695], [0.676, 4.146, 8.198], [1.847, 1.971, 14.398], [8.3, 8.687, 6.026], [2.06, 7.514, 8.178], [2.782, 2.344, 5.962], [4.421, 0.122, 11.907], [6.246, 7.569, 5.252], [6.214, 5.723, 7.16], [10.308, 7.487, 9.712], [1.083, 9.686, 9.539], [9.386, 4.925, 11.302], [2.756, 3.814, 5.274], [6.211, 10.37, 5.878], [5.766, 2.148, 10.797], [10.495, 1.789, 7.513], [9.468, 9.701, 8.031], [2.093, 6.323, 5.868], [4.251, 1.66, 5.739], [7.637, 7.574, 9.655], [0.834, 1.648, 9.625], [2.144, 7.597, 10.938], [6.706, 8.83, 6.198], [8.045, 3.649, 5.894], [5.686, 9.532, 11.755], [6.616, 6.581, 16.903], [3.29, 5.213, 5.856], [2.996, 4.379, 13.918], [9.093, 0.552, 10.096], [5.102, 6.576, 9.206], [4.257, 1.599, 11.282], [5.345, 3.959, 9.022], [6.357, 9.103, 16.284], [8.874, 6.459, 11.701], [1.117, 7.121, 6.907], [5.552, 7.81, 16.918], [1.428, 1.684, 5.313], [7.371, 4.934, 5.066], [9.78, 4.975, 8.159], [10.364, 0.22, 9.152], [6.162, 5.963, 5.555], [6.855, 2.518, 5.917], [9.676, 9.382, 6.461], [8.59, 4.231, 7.334], [10.389, 1.69, 5.881], [6.118, 7.899, 9.188], [3.717, 4.89, 7.386], [0.492, 8.458, 6.216], [3.168, 2.768, 13.891], [9.227, 4.996, 9.649], [5.207, 2.367, 9.256], [9.057, 3.705, 16.231], [3.62, 9.273, 24.552], [3.631, 4.342, 19.473], [1.849, 0.364, 18.939], [5.153, 5.668, 18.906], [1.871, 2.873, 24.121], [1.871, 8.122, 24.119], [0.148, 4.41, 19.228], [7.122, 6.832, 24.488], [3.593, 2.93, 20.859], [3.62, 5.458, 23.021], [5.371, 8.121, 24.12], [9.037, 8.34, 18.65], [3.601, 0.394, 20.858], [5.515, 3.255, 19.174], [7.096, 5.672, 20.748], [0.124, 0.208, 23.021], [0.091, 5.702, 20.877], [1.873, 5.558, 18.99], [0.118, 4.023, 24.545], [5.369, 9.588, 22.732], [1.896, 1.749, 20.424], [5.26, 1.678, 20.404], [5.397, 7.107, 20.365], [0.125, 9.582, 18.995], [7.078, 4.627, 18.839], [7.077, 8.193, 20.454], [0.122, 6.834, 24.488], [3.622, 1.583, 24.494], [1.871, 4.337, 22.73], [3.585, 9.711, 19.056], [2.143, 8.473, 16.501], [8.873, 9.592, 22.728], [1.873, 1.61, 22.54], [8.874, 6.863, 22.534], [8.871, 2.871, 24.114], [0.122, 9.275, 24.546], [9.014, 1.669, 20.416], [7.118, 4.021, 24.541], [5.367, 1.609, 22.534], [7.122, 1.582, 24.485], [8.844, 7.131, 20.356], [1.88, 7.06, 20.398], [5.371, 6.86, 22.536], [5.15, 8.294, 18.477], [5.369, 2.872, 24.115], [8.87, 4.34, 22.726], [8.876, 1.612, 22.532], [0.12, 5.457, 23.019], [1.873, 6.859, 22.536], [7.121, 0.205, 23.019], [0.174, 0.39, 20.893], [3.621, 4.024, 24.547], [8.975, 5.736, 18.812], [7.12, 5.457, 23.019], [3.621, 0.206, 23.025], [0.22, 2.915, 20.542], [4.117, 7.522, 16.173], [3.201, 10.061, 16.792], [3.581, 5.704, 20.939], [1.971, 8.226, 18.594], [1.874, 9.586, 22.728], [8.872, 8.124, 24.116], [5.058, 0.54, 18.798], [3.62, 6.832, 24.491], [0.121, 1.582, 24.491], [5.368, 4.338, 22.725], [0.188, 8.205, 20.553], [7.121, 9.273, 24.545], [7.124, 0.825, 20.769], [0.401, 9.487, 16.915], [9.234, 2.263, 15.516], [9.299, 0.635, 18.714], [8.858, 10.129, 15.21], [1.571, 8.128, 14.666], [5.617, 8.601, 13.018], [2.774, 4.787, 10.486], [9.368, 0.767, 12.752], [1.141, 1.594, 16.809], [8.97, 6.869, 16.708], [8.345, 3.339, 19.648], [7.157, 9.869, 18.612], [6.992, 2.362, 13.512], [4.689, 10.144, 14.9], [10.3, 2.969, 13.427], [4.753, 4.555, 16.134], [3.635, 8.237, 20.538], [6.924, 6.178, 13.657], [1.515, 10.09, 12.538], [1.744, 6.346, 13.18], [2.119, 3.058, 18.76], [7.614, 3.948, 16.982], [3.304, 2.462, 12.21], [10.284, 3.772, 17.342]]}, "run_times": ["melt and quench of 2 cells with the learned potential PET-MAD, 64 runs (165 atoms): 2,137 to 5,387 s each on 4 vCPUs (AMD EPYC, Intel Xeon).", "r²SCAN relaxation, 121 runs (165 atoms): 129 to 1,321 s each on 16 vCPUs (AMD EPYC, Intel Xeon).", "HSE06 single point, 4 runs (165 atoms): 450 to 978 s each on 16 vCPUs (AMD EPYC, Intel Xeon)."]}